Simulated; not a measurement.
{"formula": "SrAlH5", "space_group": "Pbcm", "property": "relaxed structure and formation energy", "method": {"name": "r²SCAN", "program": "dft", "known_error": "On compounds other than oxides and halides in our tests, it missed measured formation enthalpies by 0.06 eV per atom and volumes by 1.6% on average. Its competing phases and elements may have used any of our builds. Put on one zero, their energies agreed within 0.13 meV per atom in nine of ten, but about one magnetic run in fifty ended in another state."}, "notes": ["The hull is built from a list of measured and predicted phases of these elements, in the same method. Most of those were relaxed by a learned potential and then loosely by DFT, which in a few left the potential's cell as it was.", "The formation energy leaves out zero-point energy, which matters with so much hydrogen.", "A label such as H1 counts that element's sites, in the structure's order.", "The formation energy is relative to fcc Sr (ferromagnetic in r²SCAN, unlike the real metal; the moments lower that metal by about 8 meV per Sr atom), fcc Al and H₂ molecules.", "A real form can lie above another if it is made at high pressure or temperature. DFT can also misrank two forms, as r²SCAN puts rutile above anatase, and hcp Co above bcc.", "The gap in r²SCAN is typically 20 to 30% too narrow, by our tests."], "structure": {"cell": {"a": 4.633, "b": 12.482, "c": 5.023}, "sites": [["Sr", "4d", 0.2227, 0.0966, 0.25], ["Al", "4d", 0.2212, 0.8358, 0.25], ["H", "4c", 0.9527, 0.25, 0], ["H", "4d", 0.0993, 0.4077, 0.25], ["H", "4d", 0.4871, 0.2617, 0.25], ["H", "8e", 0.3185, 0.5785, 0.5022]], "relaxed_in": "r²SCAN", "before_relaxation": {"source": "a measured one, of the deuterated compound, from the Crystallography Open Database", "space_group": "Pbcm", "cell": {"a": 4.623, "b": 12.621, "c": 5.032}, "sites": [["Sr", "4d", 0.2468, 0.1075, 0.25], ["Al", "4d", 0.1704, 0.8403, 0.25], ["H", "4c", 0.9366, 0.25, 0], ["H", "4d", 0.1539, 0.421, 0.25], ["H", "4d", 0.4689, 0.2854, 0.25], ["H", "8e", 0.3086, 0.5718, 0.5014]]}}, "values": {"formation_energy_eV_per_atom": -0.403, "energy_above_hull_meV_per_atom": 8, "cohesive_energy_eV_per_atom": 2.84, "band_gap_eV": 3.4, "gap_is_direct": false, "least_direct_gap_eV": 3.85, "density_g_per_cm3": 2.74, "volume_Å3_per_atom": 10.37, "magnetic_order": "none", "dimensions_of_bonding": 3, "is_polar": false, "nearest_neighbours_Å": {"Al–H": 1.64, "Sr–H": 2.4}, "neighbours": {"Sr": "12 H at 2.40 to 2.82 Å [SrH₁₂ cuboctahedron]", "Al": "6 H at 1.64 to 1.84 Å [AlH₆ octahedron, uneven bonds, angles 84 to 98°]", "H1": "2 Al at 1.84 Å (128° apart) and 2 Sr at 2.61 Å", "H2": "1 Al at 1.74 Å and 3 Sr (2 at 2.58 and 1 at 2.79 Å)", "H3": "1 Al at 1.64 Å and 1 Sr at 2.40 Å", "H4": "1 Al at 1.70 Å and 3 Sr (1 at 2.48, 1 at 2.55 and 1 at 2.82 Å)"}, "shortest_distances_of_other_pairs_Å": {"Sr–Al": 3.25, "Al–Al": 3.3}, "lowest_mixture_of_other_formulas": [{"formula": "Sr2AlH7", "space_group": "C2/c", "share_of_atoms": 0.714, "formation_energy_eV_per_atom": -0.506, "structure_is_from": "the Materials Project"}, {"formula": "AlH3", "space_group": "R-3c", "share_of_atoms": 0.286, "formation_energy_eV_per_atom": -0.068, "structure_is_from": "the Materials Project"}], "energy_above_that_mixture_meV_per_atom": -21}, "measured": ["Measured at an unlisted temperature: a = 4.623 Å, b = 12.621 Å and c = 5.032 Å (Sato et al., Crystals, 2018; COD 3000167). That crystal had deuterium in place of hydrogen. The relaxed volume is 1.1% smaller. In the measured cell, the relaxed fractional coordinates put every atom but H within 0.25 Å of its measured place, and every H within 0.32 Å.", "Measured: volume 10.49 Å³/atom (diffraction)."], "notes_on_the_results": {"notes": ["DFT reaches this structure both by itself and after a learned potential has taken the relaxation's first steps. No distortion of lower symmetry was looked for, except any that an order of spins or orbitals brings, so the crystal may be unstable against one.", "Through its 12 H, Sr shares faces with 2 Sr and 3 Al, edges with 4 Sr and 1 Al, and corners with 4 Sr and 3 Al. Through its 6 H, Al shares faces with 3 Sr, an edge with 1 Sr, and corners with 3 Sr and 2 Al (Al–H–Al 128°).", "The crystal lies 8 meV per atom above another structure of this formula, one from the Materials Project in space group P2_12_12_1. That structure has a formation energy of −0.411 eV per atom and 10.5 Å³ per atom, and is listed with 28 atoms in its primitive cell. On its own mesh of k-points, that structure's gap is 4.1 eV in r²SCAN.", "The relaxed crystal is itself among the listed phases, and the Materials Project or the COD lists a sample in its space group.", "No moments survive from a start with parallel spins.", "The band gap is indirect, from Γ to the zone-boundary point k = (0.5, 0, 0). The least direct gap lies at a point near k = (0.5, 0, 0.06). Here k is in the reciprocal axes of the conventional cell."]}, "run_times": {"relaxation_and_ground_state": ["The learned potential PET-MAD, first guess at the structure, which DFT may not use (28 atoms): 16 s on 4 vCPUs (Intel Xeon).", "r²SCAN single point, 2 runs (28 atoms, 32 k-points, spin-polarised): 14 to 15 s each on 4 vCPUs (AMD EPYC).", "r²SCAN single point (28 atoms, 128 k-points): 7 s on 16 vCPUs (AMD EPYC).", "r²SCAN relaxation, 2 runs (28 atoms, 6 steps): 8 s (32 k-points) and 9 s (24 k-points) on 16 vCPUs.", "r²SCAN single point with band energies (28 atoms, 32 k-points, bands at 66 k-points): 7 s on 16 vCPUs (AMD EPYC).", "r²SCAN single point with band energies, 2 runs (28 atoms, 32 k-points): 9 s (bands at 9 k-points) and 9 s (bands at 6 k-points) on 4 vCPUs (AMD EPYC).", "Together these used 12 vCPU-minutes."]}}